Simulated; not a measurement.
{"formula": "Cu3Al", "space_group": "R-3m", "property": "plasma frequency and Fermi velocity", "method": {"name": "r²SCAN", "program": "The DFT code and BoltzTraP2 26.3.1", "known_error": "In our tests on 28 metals, its plasma frequencies missed the measured ones by 13% in the median and were mostly too high, most of all in the magnets Fe and FeSn, at 1.7 and 2.6 times the measured."}, "notes": ["BoltzTraP2 interpolated the bands from 1340 irreducible k-points. The sums over the Fermi surface are at 300 K, without spin–orbit coupling. The plasma frequency is Drude's, unscreened. All electrons are taken to have one mean free path λ, which isn't calculated. Correlations that make electrons heavier are left out."], "values": {"plasma_frequency_eV": 7.81, "rms_fermi_velocity_1e5_m_per_s": 10.3, "resistivity_times_mean_free_path_1e-16_ohm_m2": 8.49, "lowest_plasma_frequency_eV": 7.76, "highest_plasma_frequency_eV": 7.9, "resistivity_times_mean_free_path_along_best_axis_1e-16_ohm_m2": 8.02, "resistivity_times_mean_free_path_along_worst_axis_1e-16_ohm_m2": 8.74}, "structure": {"cell": {"a": 8.124, "c": 2.564}, "sites": [["Cu", "9d", 0.5, 0, 0.5], ["Al", "3b", 0, 0, 0.5]], "relaxed_in": "r²SCAN", "starting_structure": "a calculated one from the Alexandria database"}, "ground_state": {"method": "r²SCAN", "program": "dft", "energy_above_hull_meV_per_atom": 91, "magnetic_order": "none"}, "notes_on_the_results": {"notes": ["The plasma frequency is 7.76 eV in the ab plane and 7.90 along c, with a root mean square of 7.81. On their own k-mesh, these sums have 0.27 states per eV and atom at the Fermi level.", "The resistivity times λ is 8.74 × 10⁻¹⁶ Ω m² in the ab plane and 8.02 along c, with a harmonic mean of 8.49.", "The remaining notes are on the crystal's structure and ground state.", "The crystal lies 91 meV per atom above another structure of this formula, one from the Materials Project in space group Pmmn."]}, "run_times": {"this_property": ["r²SCAN single point with band energies, 4 runs (4 atoms, 1,024 k-points): from 9 s (bands at 200 k-points) to 13 s (bands at 320 k-points) on 4 vCPUs (AMD EPYC), summing to 45 s.", "r²SCAN single point with band energies (4 atoms, 1,024 k-points, bands at 1,340 k-points): 7 s on 16 vCPUs (AMD EPYC).", "BoltzTraP2, band interpolation and Boltzmann transport, 3 runs (4 atoms, 3 bands): from 9 s (462 irreducible k-points) to 15 s (1,340 irreducible k-points) on 4 vCPUs (AMD EPYC), summing to 34 s.", "Together these used 7.1 vCPU-minutes."]}}